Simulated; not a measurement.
{"formula": "Ca2ZrWO6", "space_group": "P2_1/c", "property": "infrared spectrum", "method": {"name": "r²SCAN+U (U = 3 eV on W), from the harmonic vibrations at Γ and the Born charges, with those charges from Berry phases, and with the electronic permittivity in HSE06", "program": "dft", "known_error": "In our tests of r²SCAN on 200 measured infrared and Raman lines of 41 crystals, half of the frequencies were within 1.6% and nine in ten within 7%, soft ones worst, but no intensity was compared with a measurement; none of those tests was on a magnet."}, "notes": ["In our tests HSE06's electronic permittivity was 5% below the measured one in MnO, and 7 to 25% below PBEsol+U's in four oxides.", "By symmetry, the optical modes are 12Ag + 12Bg, seen in Raman spectra alone; and 17Au + 16Bu, seen in infrared spectra alone.", "Only a few kinds of bond are examined in naming a mode's motion, so it may also stretch others.", "The magnetic order has less symmetry than the atoms, and the modes are averaged over its domains, so any splitting that it causes is left out.", "The lines are at their harmonic, transverse frequencies. Stability away from Γ wasn't calculated. Intensities are areas, averaged over directions and for a mole of the formula as it's written. A relative one has the largest as 100, and is null where symmetry forbids the line. Brackets give the direction of the field that is absorbed. Only the main shares of the kinetic energy are given.", "The values leave out spin–orbit coupling.", "The remaining notes are on the crystal's structure and ground state.", "The gap in r²SCAN+U may be too narrow, but a U on Mo or W can also open a gap in a crystal that is really a metal.", "The magnetic orders were compared without spin–orbit coupling, which is strong on W, and can change which is lowest.", "r²SCAN+U can choose the wrong magnetic order, or give one to a crystal that really has none."], "caution": "Some of these results are doubtful; see the notes after them.", "structure": {"cell": {"a": 5.548, "b": 5.719, "c": 9.645, "beta": 125.19}, "sites": [["Ca", "4e", 0.2659, 0.0528, 0.7493], ["Zr", "2a", 0, 0, 0], ["W", "2d", 0.5, 0, 0.5], ["O", "4e", 0.1521, 0.0355, 0.2552], ["O", "4e", 0.2545, 0.7051, 0.0562], ["O", "4e", 0.3591, 0.2092, 0.0541]], "relaxed_in": "r²SCAN+U (U = 3 eV on W)", "starting_structure": "a guess, made by putting other elements into a known structure and scaling its cell"}, "values": {"infrared_active_lines": 33, "strongest_line_cm-1": 523, "its_intensity_km_per_mol": 1448, "total_intensity_km_per_mol": 11896, "highest_polar_longitudinal_frequency_cm-1": 721, "lines": [{"frequency_cm-1": 89, "symmetry": "Au (∥ b)", "relative_intensity": 0, "raman_active": false, "kinetic_energy": "W 51%, O 21%, Zr 17%"}, {"frequency_cm-1": 106, "symmetry": "Bu (⊥ b)", "relative_intensity": 5, "raman_active": false, "kinetic_energy": "W 59%, O 20%, Zr 18%"}, {"frequency_cm-1": 126, "symmetry": "Au (∥ b)", "relative_intensity": 2, "raman_active": false, "kinetic_energy": "W 67%, Zr 20%"}, {"frequency_cm-1": 136, "symmetry": "Au (∥ b)", "relative_intensity": 1, "raman_active": false, "kinetic_energy": "Ca 44%, Zr 33%, W 17%"}, {"frequency_cm-1": 143, "symmetry": "Bu (⊥ b)", "relative_intensity": 1, "raman_active": false, "kinetic_energy": "Ca 51%, Zr 33%"}, {"frequency_cm-1": 148, "symmetry": "Ag", "relative_intensity": null, "raman_active": true, "kinetic_energy": "O 73%, Ca 27%"}, {"frequency_cm-1": 150, "symmetry": "Bg", "relative_intensity": null, "raman_active": true, "kinetic_energy": "O 66%, Ca 34%"}, {"frequency_cm-1": 158, "symmetry": "Bu (⊥ b)", "relative_intensity": 24, "raman_active": false, "kinetic_energy": "Ca 60%, W 20%, O 16%"}, {"frequency_cm-1": 162, "symmetry": "Au (∥ b)", "relative_intensity": 2, "raman_active": false, "kinetic_energy": "Ca 79%"}, {"frequency_cm-1": 168, "symmetry": "Ag", "relative_intensity": null, "raman_active": true, "kinetic_energy": "Ca 77%, O 23%"}, {"frequency_cm-1": 175, "symmetry": "Ag", "relative_intensity": null, "raman_active": true, "kinetic_energy": "Ca 93%"}, {"frequency_cm-1": 181, "symmetry": "Bg", "relative_intensity": null, "raman_active": true, "kinetic_energy": "Ca 65%, O 35%"}, {"frequency_cm-1": 189, "symmetry": "Bu (⊥ b)", "relative_intensity": 23, "raman_active": false, "kinetic_energy": "Ca 59%, W 20%, O 17%"}, {"frequency_cm-1": 203, "symmetry": "Au (∥ b)", "relative_intensity": 18, "raman_active": false, "kinetic_energy": "Zr 35%, Ca 28%, O 27%"}, {"frequency_cm-1": 206, "symmetry": "Au (∥ b)", "relative_intensity": 0, "raman_active": false, "kinetic_energy": "Ca 39%, W 28%, Zr 21%"}, {"frequency_cm-1": 214, "symmetry": "Bg", "relative_intensity": null, "raman_active": true, "kinetic_energy": "Ca 55%, O 45%"}, {"frequency_cm-1": 227, "symmetry": "Bg", "relative_intensity": null, "raman_active": true, "kinetic_energy": "Ca 61%, O 39%"}, {"frequency_cm-1": 230, "symmetry": "Bu (⊥ b)", "relative_intensity": 62, "raman_active": false, "kinetic_energy": "O 40%, Zr 35%, W 18%"}, {"frequency_cm-1": 238, "symmetry": "Au (∥ b)", "relative_intensity": 0, "raman_active": false, "kinetic_energy": "O 89%"}, {"frequency_cm-1": 239, "symmetry": "Bg", "relative_intensity": null, "raman_active": true, "kinetic_energy": "Ca 50%, O 50%"}, {"frequency_cm-1": 245, "symmetry": "Bu (⊥ b)", "relative_intensity": 22, "raman_active": false, "kinetic_energy": "Zr 49%, W 26%, O 21%"}, {"frequency_cm-1": 254, "symmetry": "Ag", "relative_intensity": null, "raman_active": true, "kinetic_energy": "Ca 73%, O 27%"}, {"frequency_cm-1": 257, "symmetry": "Au (∥ b)", "relative_intensity": 34, "raman_active": false, "kinetic_energy": "O 77%"}, {"frequency_cm-1": 261, "symmetry": "Au (∥ b)", "relative_intensity": 1, "raman_active": false, "kinetic_energy": "Zr 50%, W 22%, O 18%"}, {"frequency_cm-1": 269, "symmetry": "Bu (⊥ b)", "relative_intensity": 12, "raman_active": false, "kinetic_energy": "O 39%, Ca 27%, Zr 20%"}, {"frequency_cm-1": 277, "symmetry": "Bu (⊥ b)", "relative_intensity": 19, "raman_active": false, "kinetic_energy": "O 39%, Zr 35%, Ca 16%"}, {"frequency_cm-1": 282, "symmetry": "Ag", "relative_intensity": null, "raman_active": true, "kinetic_energy": "O 80%, Ca 20%"}, {"frequency_cm-1": 287, "symmetry": "Ag", "relative_intensity": null, "raman_active": true, "kinetic_energy": "O 96%"}, {"frequency_cm-1": 290, "symmetry": "Bu (⊥ b)", "relative_intensity": 16, "raman_active": false, "kinetic_energy": "O 73%"}, {"frequency_cm-1": 302, "symmetry": "Au (∥ b)", "relative_intensity": 64, "raman_active": false, "kinetic_energy": "O 65%, Zr 19%"}, {"frequency_cm-1": 321, "symmetry": "Au (∥ b)", "relative_intensity": 19, "raman_active": false, "kinetic_energy": "O 42%, Ca 25%, Zr 25%"}, {"frequency_cm-1": 334, "symmetry": "Bg", "relative_intensity": null, "raman_active": true, "kinetic_energy": "O 81%, Ca 19%"}, {"frequency_cm-1": 335, "symmetry": "Au (∥ b)", "relative_intensity": 7, "raman_active": false, "kinetic_energy": "O 66%, Zr 15%"}, {"frequency_cm-1": 337, "symmetry": "Bu (⊥ b)", "relative_intensity": 62, "raman_active": false, "kinetic_energy": "O 73%"}, {"frequency_cm-1": 344, "symmetry": "Bg", "relative_intensity": null, "raman_active": true, "kinetic_energy": "O 90%"}, {"frequency_cm-1": 349, "symmetry": "Ag", "relative_intensity": null, "raman_active": true, "kinetic_energy": "O 95%"}, {"frequency_cm-1": 360, "symmetry": "Bu (⊥ b)", "relative_intensity": 59, "raman_active": false, "kinetic_energy": "O 57%, Zr 21%"}, {"frequency_cm-1": 373, "symmetry": "Bu (⊥ b)", "relative_intensity": 34, "raman_active": false, "kinetic_energy": "O 85%"}, {"frequency_cm-1": 385, "symmetry": "Ag", "relative_intensity": null, "raman_active": true, "kinetic_energy": "O 100%"}, {"frequency_cm-1": 400, "symmetry": "Bg", "relative_intensity": null, "raman_active": true, "kinetic_energy": "O 98%"}, {"frequency_cm-1": 400, "symmetry": "Au (∥ b)", "relative_intensity": 5, "raman_active": false, "kinetic_energy": "O 79%"}, {"frequency_cm-1": 403, "symmetry": "Bu (⊥ b)", "relative_intensity": 1, "raman_active": false, "kinetic_energy": "O 78%"}, {"frequency_cm-1": 415, "symmetry": "Ag", "relative_intensity": null, "raman_active": true, "kinetic_energy": "O 100%"}, {"frequency_cm-1": 437, "symmetry": "Bg", "relative_intensity": null, "raman_active": true, "kinetic_energy": "O 100%"}, {"frequency_cm-1": 459, "symmetry": "Au (∥ b)", "relative_intensity": 0, "raman_active": false, "kinetic_energy": "O 84%", "motion": "stretches Zr–O"}, {"frequency_cm-1": 501, "symmetry": "Bu (⊥ b)", "relative_intensity": 3, "raman_active": false, "kinetic_energy": "O 96%", "motion": "stretches W–O and Zr–O"}, {"frequency_cm-1": 505, "symmetry": "Au (∥ b)", "relative_intensity": 13, "raman_active": false, "kinetic_energy": "O 93%", "motion": "stretches W–O"}, {"frequency_cm-1": 517, "symmetry": "Au (∥ b)", "relative_intensity": 62, "raman_active": false, "kinetic_energy": "O 96%", "motion": "stretches W–O and Zr–O"}, {"frequency_cm-1": 523, "symmetry": "Bu (⊥ b)", "relative_intensity": 100, "raman_active": false, "kinetic_energy": "O 98%", "motion": "stretches W–O and Zr–O"}, {"frequency_cm-1": 527, "symmetry": "Au (∥ b)", "relative_intensity": 58, "raman_active": false, "kinetic_energy": "O 95%", "motion": "stretches Zr–O and W–O"}, {"frequency_cm-1": 536, "symmetry": "Bu (⊥ b)", "relative_intensity": 91, "raman_active": false, "kinetic_energy": "O 97%", "motion": "stretches W–O and Zr–O"}, {"frequency_cm-1": 582, "symmetry": "Ag", "relative_intensity": null, "raman_active": true, "kinetic_energy": "O 100%", "motion": "stretches W–O and Zr–O"}, {"frequency_cm-1": 607, "symmetry": "Bg", "relative_intensity": null, "raman_active": true, "kinetic_energy": "O 100%", "motion": "stretches W–O and Zr–O"}, {"frequency_cm-1": 625, "symmetry": "Ag", "relative_intensity": null, "raman_active": true, "kinetic_energy": "O 100%", "motion": "stretches W–O and Zr–O"}, {"frequency_cm-1": 739, "symmetry": "Bg", "relative_intensity": null, "raman_active": true, "kinetic_energy": "O 98%", "motion": "stretches W–O and Zr–O"}, {"frequency_cm-1": 750, "symmetry": "Bg", "relative_intensity": null, "raman_active": true, "kinetic_energy": "O 100%", "motion": "stretches W–O and Zr–O"}, {"frequency_cm-1": 778, "symmetry": "Ag", "relative_intensity": null, "raman_active": true, "kinetic_energy": "O 100%", "motion": "stretches W–O and Zr–O"}]}, "ground_state": {"method": "r²SCAN+U", "program": "dft", "energy_above_hull_meV_per_atom": 57, "magnetic_order": "antiferromagnetic"}, "notes_on_the_results": {"notes": ["The second strongest line, at 536 cm⁻¹, is 91% as strong as the strongest, so a small error could make them change places.", "The Born charges, as means over directions and each element's atoms, are 2.48 for Ca, 6.01 for Zr, 4.82 for W and −2.63 for O. A line's dipole needn't follow from the mean Born charges, since their principal values run from −4.54 to −1.56 for O.", "The remaining notes are on the crystal's structure and ground state.", "The lowest calculated mixture of competing phases rests on the fitted energy of W, with which that metal's compounds are usually off by 0.1 eV for each of its atoms, and seldom by over 0.3. Alloys and other metal-rich compounds of W are left out in r²SCAN+U, and one of them might lower the mixture."]}, "run_times": {"this_property": ["r²SCAN+U finite-difference Γ-point phonons with their ground state (40 atoms, 36 k-points, spin-polarised): 59 min on 16 vCPUs (AMD EPYC).", "r²SCAN+U single point with Berry-phase polarisation, 61 runs (40 atoms, 72 k-points, spin-polarised): 63 s to 5.1 min each on 16 vCPUs, summing to 2.3 h.", "HSE06 single point (40 atoms, 12 k-points, spin-polarised): 12 min on 16 vCPUs (Intel Xeon).", "HSE06 DFPT permittivity and Born charges with their ground state (40 atoms, 12 k-points, further k-points of its own for the field's response, spin-polarised): 12 min on 32 vCPUs (Intel Xeon).", "Together these used 62 vCPU-hours."]}}